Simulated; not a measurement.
{"formula": "Ag2WO4", "space_group": "Fd-3m", "property": "an insulator's quasiparticle gap, as photoemission measures it", "method": {"name": "G₀W₀, starting from the crystal as relaxed in r²SCAN", "program": "dft", "settings": {"start": "r²SCAN"}, "as_run": ["G₀W₀ from r²SCAN, by the DFT code, on the structure that r²SCAN relaxed in the DFT code, with the screening's full dependence on frequency and without spin–orbit coupling or phonons."], "by_quantity": ["band gap, least direct gap: G₀W₀ from r²SCAN"], "in_general": "One step of many-body perturbation theory corrects a starting functional's band edges for screened exchange and correlation. Excitons, phonons and spin–orbit coupling, which usually lower absorption edges, are left out. Started from r²SCAN it averaged 0.1 eV above 24 simple solids' measured gaps, and started from HSE06 0.3, scattering by 0.2. Those tests extrapolated the basis, where this calculation takes the DFT code's correction for it, and their errors needn't hold where compact d or f levels form a band edge. The DFT code calculates the quasiparticle levels. Our own scripts extrapolate them in k-points, apply the DFT code's correction for the incomplete basis, interpolate the corrections onto the crystal's denser bands, and for heavy atoms may estimate spin–orbit coupling from its effect in r²SCAN."}, "notes": ["G₀W₀ from r²SCAN, by the DFT code, on the structure that r²SCAN relaxed in the DFT code, with the screening's full dependence on frequency and without spin–orbit coupling or phonons."], "caution": "Some of these results are doubtful; see the notes after them.", "values": {"band_gap_by_G₀W₀_from_r²SCAN_in_eV": 3.85, "least_direct_gap_by_G₀W₀_from_r²SCAN_in_eV": 3.85, "excess_of_the_least_direct_gap_over_the_band_gap_by_G₀W₀_from_r²SCAN_in_eV": 0}, "structure": {"origin_choice": 2, "cell": {"a": 9.345}, "sites": [["Ag", "16c", 0, 0, 0], ["W", "8b", 0.375, 0.375, 0.375], ["O", "32e", 0.2646, 0.2646, 0.2646]], "relaxed_in": "r²SCAN", "starting_structure": "a calculated one from the Open Quantum Materials Database"}, "notes_on_the_results": {"notes": ["Band gap by G₀W₀: 3.85 eV, direct, at Γ.", "In r²SCAN, G₀W₀'s two edge states lie 2.11 eV apart. With bare exact exchange in place of r²SCAN's exchange and correlation they would lie 11.8 eV apart, so screening takes back 8.0 eV. The quasiparticles' weights Z are 0.76 at the top and 0.82 at the bottom.", "Convergence: 27 k-points, with the screening and the empty bands cut off at 100 eV, give an unconverged 3.08 eV between the final edge states. Extrapolating the mesh, from 16 and 27 points, changes that by 0.00 eV. The DFT code's own correction for the incomplete basis, taken from two further runs on that finer mesh, one without it and one with it and with the program's own choice of bands and screening cutoff, changes those states' separation by +0.77 eV. The numerical error is about ±0.31 eV, mostly from the basis. That error's share from the basis isn't measured for this crystal, but is taken as 40% of the correction, and at least 0.25 eV.", "The compact d levels of Ag converge very slowly with the basis in GW, so where they form a band edge, the gap rests on the DFT code's correction for that basis, and may be off by a few tenths of an eV. Spin–orbit coupling narrows r²SCAN's gap by 0.08 eV, and with its effect on each edge G₀W₀ would give about 3.76 eV."], "on_the_method": {"caveats": ["The compact d levels of Ag converge very slowly with the basis in GW, so where they form a band edge, the gap rests on the DFT code's correction for that basis, and may be off by a few tenths of an eV.", "The numerical error is about ±0.31 eV, mostly from the basis. That error's share from the basis isn't measured for this crystal, but is taken as 40% of the correction, and at least 0.25 eV."], "uncertainty_of_the_calculation": {"band gap": "0.31 eV"}}}, "run_times": {"this_calculation": ["G₀W₀@r²SCAN quasiparticle energies with their ground state, 2 runs (14 atoms, 539 bands, 100 eV screening cutoff): 19 s (16 k-points) and 32 s (3×3×3 k-mesh) on 4 vCPUs (AMD EPYC).", "G₀W₀@r²SCAN quasiparticle energies without the basis correction, with their ground state (14 atoms, 3×3×3 k-mesh, 539 bands, 100 eV screening cutoff): 27 s on 4 vCPUs (Intel Xeon).", "G₀W₀@r²SCAN quasiparticle energies with the basis correction, with their ground state (14 atoms, 3×3×3 k-mesh, 378 bands, 101 eV screening cutoff): 25 s on 4 vCPUs (Intel Xeon).", "r²SCAN single point with band energies (14 atoms, 4×4×4 k-mesh, bands at 4 k-points): 9 s on 4 vCPUs (AMD EPYC).", "r²SCAN+SOC single point with band energies (14 atoms, 4×4×4 k-mesh, with a search for the band edges over many further k-points): 7 s on 16 vCPUs (AMD EPYC).", "Together these used 9.3 vCPU-minutes."]}}